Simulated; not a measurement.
{"formula": "BiAuTe2", "space_group": "R-3m", "property": "band gap", "method": {"name": "HSE06, without phonons or spin–orbit coupling, but for the values that name the coupling", "program": "dft", "known_error": "In our tests HSE06 closed several narrow gaps, of up to 0.3 eV, and an optical one of 0.75 eV. A zero can also be false where the real crystal has a lower symmetry."}, "notes": ["The calculation keeps the crystal's symmetry, so it could miss a gap that needs orbitals or charges to order, or atoms to pair."], "caution": "The crystal's structure or ground state is in some doubt; see the notes after the results.", "structure": {"cell": {"a": 4.324, "c": 20.813}, "sites": [["Bi", "3a", 0, 0, 0], ["Au", "3b", 0, 0, 0.5], ["Te", "6c", 0, 0, 0.2409]], "relaxed_in": "r²SCAN+rVV10", "starting_structure": "a calculated one from the Alexandria database"}, "values": {"band_gap_eV": 0.0, "band_gap_with_spin_orbit_eV": 0.0}, "ground_state": {"method": "r²SCAN+rVV10", "program": "dft", "energy_above_hull_meV_per_atom": 98, "band_gap_eV": 0.0, "band_gap_with_spin_orbit_eV": 0.0, "magnetic_order": "none"}, "notes_on_the_results": {"notes": ["When HSE06 is made self-consistent with spin–orbit coupling, there is still no gap.", "The remaining notes are on the crystal's structure and ground state.", "Learned potentials relaxed some other structures of this formula and put them higher, and DFT didn't calculate them, so one may still be lower."]}, "run_times": {"this_property": ["HSE06 single point with band energies (4 atoms, 196 k-points, bands at 11 k-points): 18 s on 16 vCPUs (AMD EPYC).", "r²SCAN+SOC single point with band energies (4 atoms, 256 k-points, with a search for the band edges over many further k-points): 5 s on 16 vCPUs (AMD EPYC).", "HSE06+SOC single point with band energies (4 atoms, 196 k-points, bands at 5 k-points): 6.8 min on 16 vCPUs (Intel Xeon).", "r²SCAN single point, 2 runs (4 atoms): 3 s (108 k-points) and 9 s (2,048 k-points) on 4 vCPUs (AMD EPYC).", "r²SCAN single point with band energies (4 atoms, 500 k-points, bands at 213 k-points): 12 s on 4 vCPUs (Intel Xeon).", "Together these used 1.9 vCPU-hours."]}}